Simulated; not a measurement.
{"formula": "Co2AuGe4", "space_group": "R-3m", "property": "Mössbauer parameters", "of": {"nucleus": "197Au"}, "method": {"name": "r²SCAN", "program": "dft", "known_error": "Those of linear gold(I) were 11 to 38% too small, and those of square-planar gold(III) up to 1.9 mm/s off, most of all where the measured one is near zero."}, "notes": ["Spin–orbit coupling is left out, which can move the gradients at and beside Au. In our tests it moved some heavy elements' by next to nothing, and Bi's in Bi₂Se₃ by over half.", "The line was fitted to shifts from −1.47 to +2.45 mm/s, so one outside that range may be further off.", "The remaining notes are on the crystal's structure and ground state.", "r²SCAN puts the magnetic metals Cr, Fe and Co too low in energy beside many of their compounds, so one that has been made can seem unstable, most of all where that element is among its competing phases."], "structure": {"cell": {"a": 3.812, "c": 25.642}, "sites": [["Co", "6c", 0, 0, 0.1013], ["Au", "3a", 0, 0, 0], ["Ge", "6c", 0, 0, 0.1963], ["Ge", "6c", 0, 0, 0.3965]], "relaxed_in": "r²SCAN", "starting_structure": "a calculated one from the Alexandria database"}, "values": {"sites": {"Au": {"isomer_shift_mm_per_s": null, "quadrupole_splitting_mm_per_s": -3.46, "Vzz_1e21_V_per_m2": -32.6, "asymmetry": 0, "Vzz_axis": "along c (towards a neighbouring Co)"}}}, "ground_state": {"method": "r²SCAN", "program": "dft", "energy_above_hull_meV_per_atom": 47, "magnetic_order": "none"}, "notes_on_the_results": {"notes": ["The parameters are for atoms at rest. Velocities are for the γ ray of 77.3 keV. The splitting has the sign of eQVzz, for the ground level's tabulated quadrupole moment Q of +547 mb (Stone, IAEA, INDC(NDS)-0833, 2021).", "At Au the isomer shift comes out as +2.59 mm/s.", "By Löwdin's projections in the DFT code, Au's d orbitals hold 9.55 electrons, and dxy + dx²−y² − (dxz + dyz)/2 − dz² is +0.06, with z along the axis of Vzz. These counts move charge from anions to cations, so they compare only between sites with like neighbours, and to about 0.03 electron. A positive imbalance makes Vzz more positive, but uneven p orbitals, which aren't counted, often outweigh it.", "The isomer shift is against a source in Pt, from the density at the nucleus by a straight line that is fitted to the measured shifts of 12 sites. It misses those by nearly a fifth of their range, so the shift isn't given as a value."]}, "run_times": {"this_property": ["r²SCAN single point with electric field gradients (7 atoms, 4,624 k-points): 71 s on 4 vCPUs (Intel Xeon).", "r²SCAN single point with electric field gradients on a coarser k-mesh as a check (7 atoms, 2,646 k-points): 74 s on 4 vCPUs (Intel Xeon).", "r²SCAN single point (7 atoms, 968 k-points): 24 s on 4 vCPUs (AMD EPYC).", "Together these used 11 vCPU-minutes."]}}